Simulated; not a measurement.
{"formula": "Cd2Si2AsP3", "space_group": "C2", "property": "point defect", "of": {"defect": "interstitial H"}, "method": {"name": "r²SCAN supercell at one k-point, searched from several starting structures in PBEsol, corrected for its size, and set against HSE06's band edges", "program": "VASP 6.6.1, with our DFT code for the band edges and the permittivity, and pydefect 0.10.1 for the correction", "known_error": "Hydrogen's levels were 0.07 eV from measured ones on average in eight semiconductors; formation energies were 0.5 eV off for Schottky and Frenkel pairs, nearly all in halides, and a like calculation of neutral oxygen vacancies was 0.8 eV off."}, "notes": ["Charges from +1 to −1 were calculated, in a supercell of 48 atoms whose images lie 10.5 Å apart. There, at one mean-value k-point, away from Γ, VASP relaxed 13 defect structures with PBEsol, and then, with r²SCAN, the best at each charge that the defect held. A relaxation stops, often at its first step in the second functional, once it is predicted to gain under 4 meV more in the first or 8 meV in the second, and that gain is counted. One that runs out of steps may have up to 50 meV left. The size correction (after Kumagai and Oba) uses a static permittivity of 12.1 to 12.8 by axis.", "H₂ is taken as no richer than at 1000 K and 1 bar, and all else is at 0 K.", "Only its likeliest places were calculated, so a lower one may have been missed. Only the nearest neighbours are listed, so longer bonds may be left out.", "The remaining notes are on the crystal's structure and ground state.", "The gap in r²SCAN is typically 20 to 30% too narrow, by our tests."], "values": {"host_band_gap_eV": 1.91, "stable_charges": [1, -1], "transition_levels": [{"charges": "+1/-1", "above_valence_band_eV": 1.23, "below_conduction_band_eV": 0.68}], "formation_energy_with_fermi_level_at_valence_band_top_eV": {"+1": 0.54, "-1": 3.0}, "formation_energy_with_fermi_level_in_mid_gap_eV": 1.49, "growth_for_these_energies": {"favours_the_defect": "most", "chemical_potentials_from_elements_at_0_K_eV": {"H": -0.71}, "in_equilibrium_with": ["H₂ gas at 1000 K and 1 bar"]}}, "structure": {"cell": {"a": 12.007, "b": 5.73, "c": 5.77, "beta": 118.15}, "sites": [["Cd", "4c", 0.1289, 0, 0.8713], ["Si", "4c", 0.1271, 0.4871, 0.3822], ["As", "2a", 0, 0.7016, 0], ["P", "2b", 0, 0.2861, 0.5], ["P", "4c", 0.2497, 0.2394, 0.2969]], "relaxed_in": "r²SCAN", "starting_structure": "a calculated one from the Open Quantum Materials Database"}, "ground_state": {"method": "r²SCAN", "program": "our DFT code", "energy_above_hull_meV_per_atom": 3, "magnetic_order": "none"}, "notes_on_the_results": {"notes": ["Aligned by the mean electrostatic potential, HSE06's valence-band top lies 0.27 eV below r²SCAN's, and its conduction-band bottom 0.10 eV above r²SCAN's, whose gap is 1.53 eV with the supercell's settings. Unless it is said below, a deep level stays put while those edges move, so its depth changes by that edge's shift.", "The level (+1/−1) takes more than one electron at once (negative U), and there the charge 0 lies 0.65 eV higher by a hydrogen-like estimate.", "At a charge of +1, it has 1 P at 1.42 Å. At a charge of −1, it has 1 Si at 1.52 Å."]}, "run_times": {"this_property": ["Our DFT code, r²SCAN single point (8 atoms, 60 k-points): 8 s on 4 vCPUs (AMD EPYC).", "Our DFT code, HSE06 single point with band energies (8 atoms, 60 k-points, bands at 5 k-points): 96 s on 16 vCPUs (AMD EPYC).", "Our DFT code, r²SCAN single point with band energies (8 atoms, 5×5×5 k-mesh, bands at 4 k-points): 11 s on 4 vCPUs (AMD EPYC).", "Our DFT code, r²SCAN DFPT Γ-point phonons, permittivity and Born charges with their ground state (8 atoms, 96 k-points, further k-points of its own for the field's response): 45 s on 16 vCPUs (AMD EPYC).", "pydefect, finite-size charge corrections, 13 runs: 2 to 3 s each on 4 vCPUs, summing to 27 s.", "Its runs, timed or not, include those on the perfect crystal, and any on an element, but not those behind its hull of competing phases."]}}